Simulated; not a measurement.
{"formula": "BaCa4Te5", "space_group": "C2/m", "property": "band gap", "method": {"name": "HSE06, without phonons or spin–orbit coupling, but for the values that name the coupling", "program": "dft", "known_error": "In our tests on 150 semiconductors to which it gave 1 to 4 eV, HSE06 missed the measured gap by 0.3 eV on average, and was up to about 1 eV too narrow in ionic ones."}, "notes": ["HSE06's band edges were sought on its k-mesh, at points where the ground state's bands lie at or near their edges, and where its own levels pointed to a narrower gap. So a place that symmetry doesn't fix is usually taken from those bands, and is only rough.", "The change that spin–orbit coupling makes to the gap is from HSE06 made self-consistent with it.", "In our tests on 16 gaps under 4 eV, HSE06 with the coupling was 0.2 eV narrower than measured on average, and it can be 1 eV narrower in an ionic crystal.", "Coordinates of k are in the reciprocal axes of the conventional cell."], "structure": {"cell": {"a": 15.209, "b": 4.579, "c": 11.258, "beta": 119.51}, "sites": [["Ba", "2a", 0, 0, 0], ["Ca", "4i", 0.2017, 0, 0.7928], ["Ca", "4i", 0.4038, 0, 0.6006], ["Te", "2c", 0, 0, 0.5], ["Te", "4i", 0.2057, 0, 0.3143], ["Te", "4i", 0.3903, 0, 0.1091]], "relaxed_in": "r²SCAN+rVV10", "starting_structure": "a calculated one from the Alexandria database"}, "values": {"band_gap_eV": 2.22, "gap_type": "indirect", "valence_top_at": "Γ", "conduction_bottom_at": "zone-boundary point k = (1, 0, 0)", "least_direct_gap_eV": 2.78, "least_direct_gap_at": "near k = (0.62, 0, −0.19)", "band_gap_with_spin_orbit_eV": 1.92, "least_direct_gap_with_spin_orbit_eV": 2.52}, "ground_state": {"method": "r²SCAN+rVV10", "program": "dft", "energy_above_hull_meV_per_atom": 26, "band_gap_eV": 1.83, "band_gap_with_spin_orbit_eV": 1.56, "magnetic_order": "none"}, "run_times": {"this_property": ["HSE06 single point with band energies, 2 runs (10 atoms): 11 s (16 k-points, bands at 1 k-point) and 28 s (30 k-points, bands at 6 k-points) on 16 vCPUs (AMD EPYC).", "HSE06+SOC single point with band energies (10 atoms, 16 k-points, bands at 1 k-point): 2.1 min on 16 vCPUs (AMD EPYC).", "Together these used 44 vCPU-minutes."]}}